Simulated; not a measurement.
{"formula": "Y2C", "space_group": "R-3m", "property": "orbital make-up of the electronic states", "method": {"name": "r²SCAN+rVV10, with Löwdin's projections of the states", "program": "our DFT code", "known_error": "In our tests on 61 crystals, our DFT code and VASP agreed within 0.05 eV on a centre and 1 point on a share nine times in ten, but another choice of orbitals often changes a share by 10 to 60% of itself, and typically moves a centre by 0.1 eV, or by 0.3 for an early metal's d and 0.7 for a metal's p."}, "notes": ["Our DFT code projects the states on free atoms' orbitals, made orthogonal by Löwdin's method, and our own script averages over energy, so counts and shares are approximate.", "A shell's centre is the mean energy of the middle 80% of its filled states, over all its element's atoms, and its marks are the means around their 10% and 90% points. Its count includes its share of the bonds, so a formally empty shell has one too.", "Energies are from the Fermi level, and states are counted down to −17 eV. A shell may have gaps between its marks, so its centre is a mean and needn't be a level. Weight in a distant band can pull a mark far out, and the centre too.", "Densities of states are of both spins, and are converged to about 5%, except beside narrow peaks and in dips. Those at the Fermi level are averaged over about 0.1 eV, so beside a steep edge they take in its tail.", "The rest of the states lies in shells that aren't named, such as most elements' outer s, or in no orbital, as between the atoms. Most metals' empty p shells aren't projected on, so their neighbours' counts and shares take in part of that weight.", "The d shell of Y is wide enough to take in part of the neighbours' states, so its weight in the filled states and at the Fermi level can be too high."], "caution": "The crystal's structure or ground state is in some doubt; see the notes after the results.", "structure": {"cell": {"a": 3.609, "c": 18.311}, "sites": [["Y", "6c", 0, 0, 0.2601], ["C", "3a", 0, 0, 0]], "relaxed_in": "r²SCAN+rVV10", "starting_structure": "a measured one from the Crystallography Open Database"}, "values": {"filled_shells": {"Y 4d": {"electrons_per_atom": 1.8, "centre_eV": null, "lower_mark_eV": null, "upper_mark_eV": -0.4}, "C 2p": {"electrons_per_atom": 3.4, "centre_eV": -1.99, "lower_mark_eV": -3.1, "upper_mark_eV": -1.2}}, "states_at_the_fermi_level_per_eV_per_atom": 0.41, "mean_states_per_eV_per_atom_in_ranges_from_the_fermi_level": {"−1.5 to 0 eV": 0.6, "−0.3 to 0 eV": 0.38, "0 to 0.3 eV": 0.51, "0 to 1.5 eV": 0.73}, "shares_at_the_fermi_level_percent": {"Y 4d": 83, "C 2p": 5, "the rest": 11}, "states_at_the_fermi_level_per_eV_per_atom_of_its_element": {"Y 4d": 0.51, "C 2p": 0.065}}, "ground_state": {"method": "r²SCAN+rVV10", "program": "our DFT code", "energy_above_hull_meV_per_atom": 0, "magnetic_order": "ferromagnetic"}, "notes_on_the_results": {"notes": ["Part of Y 4d lies far down, among the s bands, which pull its lower mark down to −6.8 eV, and can pull its centre too, which comes out at −1.88 eV, so neither is given as a value.", "Within 1.5 eV of the Fermi level the density of states, per eV and atom and averaged over about 0.1 eV, is highest (1.84) at the lower end of that range. Within 1.5 eV of the Fermi level it is lowest (0.15) at −1.25 eV.", "The remaining notes are on the crystal's structure and ground state.", "Learned potentials relaxed some other structures of this formula and put them higher, and DFT didn't calculate them, so one may still be lower.", "DFT often gives a metal weak moments that the real one lacks, so this one's may not be real."]}, "run_times": {"this_property": ["Our DFT code, r²SCAN+rVV10 single point with density of states (3 atoms, 12×12×12 k-mesh, 21×21×21 k-mesh for the density of states, spin-polarised): 21 s on 16 vCPUs (Intel Xeon)."]}}